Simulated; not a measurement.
{"material": "ZrRuSi on Cd₂SeTe(001)", "family": "metallic compounds on III–V and II–VI semiconductors", "design": {"semiconductor": "Cd2SeTe", "face": "(001)", "contact": "ZrRuSi"}, "name": "ZrRuSi on Cd₂SeTe(001)", "semiconductor": "Cd2SeTe", "semiconductor_face": "(001)", "contact": "ZrRuSi", "contact_structure": "relaxed from COD 1527597", "contact_space_group": "P-62m", "spin": "none, so any magnetic order is left out", "terminating_element": null, "segregated_element": null, "method": "Periodic cells of alternating semiconductor and contact, each with two interfaces and its own orientation of the contact, which takes the strain. The learned potential PET-MAD chose each cell's endings and arrangement. Our DFT code then relaxed all but the semiconductor's middle in r²SCAN (PAW, 480 eV). A barrier joins r²SCAN's Fermi level to the bulk's HSE06 band edges through the electrostatic potential in that middle, with spin–orbit coupling in the valence edge. It and the interface energy are means of the cell's two interfaces. The interface energy is against the bulk semiconductor and the strained contact, whose strain energy is the learned potential's, at the chemical potentials given, which are in the middle of any range that is left free, and against the pure element for any added atoms. That with no reservoir has each cell at the potentials that favour it least, of those that the two crystals allow with the difference between the two mixed elements held as given. A relaxation has settled once its forces are under 0.12 eV/Å and the next step promises under 0.03 eV, or once they are under 0.35 eV/Å and two steps have gained under 0.03 eV.", "check_against_measurements": {"summary": "This method failed its comparison with measurements on such contacts. Against 47 published barriers of cleanly laid contacts on III–V crystals, nearly all pure metals and two on an antimony-covered face, it was 0.30 eV off (root mean square), and 0.19 eV too low on average. The difference between two contacts on one crystal was 0.22 eV off, which is worse than the 0.17 eV of predicting none, though the difference between two semiconductors under one metal did beat that. These compounds, the ordered alloys and interface energies are unchecked. So these values are this method's, and aren't known to be a real contact's.", "properties": {}}, "notes": ["with one cell, the barrier is that of the arrangement found, and another search could give a different one", "every interface is clean and at 0 K; the search lets the outer 3 to 4 Å of each crystal mix, which for a reactive metal can take up most or all of the contact, as that may be only 11 Å thick", "the search is short and can miss the lowest arrangement, and the barriers have no image lowering or band bending", "the k-mesh is shifted to leave out the zone's centre, so states at a band's very edge aren't sampled; a negative barrier means that the Fermi level lies in the band, and its size is rough", "VASP supplied the band edges' small steps from the k-mesh to the true extrema, and the spin–orbit shift", "the two mixed elements' chemical potentials differ as the energies of formation of CdSe and CdTe do, or as nearly as the contact allows", "Cd₂SeTe is an ordered crystal, which stands for the alloy with equal parts", "a parent compound's calculated gap is 0.2 to 0.4 eV too narrow, so this crystal's is probably narrower than the real alloy's", "the comparison with measurements above has no II–VI crystal; in a separate one, electron barriers on ZnS, ZnTe and CdTe were nearly 0.4 eV too low"], "caution": "Some of these results are doubtful; see the notes after them.", "electron_barrier_eV": -0.05, "hole_barrier_eV": 1.15, "hse06_band_gap_eV": 1.1, "interface_energy_J_per_m2": 0.49, "interface_energy_with_no_reservoir_J_per_m2": 1.97, "values_are": "means over the cells", "cells_without_a_result": 0, "barrier_standard_error_eV": 0.58, "barrier_standard_error_is": "from the difference between a cell's two interfaces", "chemical_potentials_against_the_elements_eV": {"Cd": -0.55, "Se": -0.95, "Te": -0.55, "Zr": -0.99, "Ru": -0.99, "Si": -0.99}, "cells": [{"contact_face": "(10-10)", "contact_strains_percent": [6.5, -3.7], "area_angstrom2": 101.3, "formula": "Cd40Ru24Se25Si25Te22Zr32", "electron_barrier_eV": -0.05, "hole_barrier_eV": 1.15, "interface_energy_J_per_m2": 0.49, "rough_electron_barriers_at_the_semiconductors_upper_and_lower_faces_from_the_field_in_its_middle_eV": [-0.63, 0.53], "depth_of_the_deepest_atom_whose_bonding_differs_from_the_bulks_angstrom": 3.5, "k_mesh": [4, 4, 1], "largest_force_eV_per_angstrom": 0.102, "relaxation_settled": true, "thickest_mixed_layer_angstrom": 0.0, "contact_atoms": 81, "contact_atoms_over_3.6_angstrom_from_the_semiconductors": 55, "structure_from_the_learned_potential": {"lattice_angstrom": [[-9.0, 4.501, 0.0], [-4.5, -9.002, 0.0], [-2.749, 5.273, 41.206]], "species": ["Ru", "Ru", "Ru", "Ru", "Si", "Si", "Si", "Si", "Zr", "Zr", "Zr", "Zr", "Zr", "Zr", "Zr", "Zr", "Se", "Se", "Si", "Se", "Se", "Se", "Te", "Cd", "Cd", "Cd", "Cd", "Cd", "Te", "Te", "Te", "Te", "Te", "Cd", "Cd", "Cd", "Cd", "Cd", "Se", "Se", "Se", "Se", "Se", "Cd", "Cd", "Cd", "Cd", "Cd", "Te", "Te", "Te", "Te", "Te", "Cd", "Cd", "Cd", "Cd", "Cd", "Se", "Se", "Se", "Se", "Se", "Cd", "Cd", "Cd", "Cd", "Cd", "Te", "Te", "Te", "Te", "Te", "Cd", "Cd", "Cd", "Cd", "Cd", "Se", "Se", "Se", "Se", "Se", "Cd", "Cd", "Cd", "Cd", "Cd", "Te", "Te", "Te", "Te", "Te", "Cd", "Cd", "Cd", "Cd", "Cd", "Se", "Se", "Se", "Te", "Se", "Se", "Zr", "Zr", "Zr", "Zr", "Zr", "Zr", "Zr", "Zr", "Si", "Si", "Si", "Si", "Ru", "Ru", "Ru", "Ru", "Si", "Si", "Si", "Si", "Ru", "Ru", "Ru", "Ru", "Zr", "Zr", "Zr", "Zr", "Ru", "Ru", "Ru", "Ru", "Si", "Si", "Si", "Si", "Zr", "Zr", "Zr", "Zr", "Zr", "Zr", "Zr", "Zr", "Si", "Si", "Si", "Si", "Ru", "Ru", "Ru", "Ru", "Si", "Si", "Si", "Si", "Ru", "Ru", "Ru", "Ru", "Zr", "Zr", "Zr", "Zr"], "cartesian_positions_angstrom": [[-1.622, 0.062, -17.675], [-9.67, 1.59, -17.688], [-7.389, -5.166, -17.633], [-8.39, -2.239, -17.638], [-7.115, 2.205, -17.236], [-5.976, -1.237, -17.251], [-12.694, -3.457, -17.237], [-4.872, -4.48, -17.25], [-3.429, -2.183, -16.769], [-4.731, 1.049, -16.499], [-11.444, -1.091, -16.511], [-10.245, -4.515, -16.58], [-8.149, -0.002, -15.943], [-5.69, -6.696, -15.906], [-8.992, 3.412, -15.625], [-6.627, -3.268, -15.53], [-8.147, -5.687, -15.234], [-2.491, -0.028, -15.238], [-10.457, 1.146, -15.287], [-9.268, -2.359, -15.22], [-3.865, -5.81, -14.167], [-11.477, -4.881, -14.026], [-6.122, -0.041, -13.92], [-3.842, -2.928, -13.833], [-6.571, -5.408, -12.577], [-6.731, -2.626, -12.414], [-11.523, -2.768, -12.333], [-6.832, 2.144, -12.162], [-9.35, 2.227, -11.1], [-8.806, -6.636, -11.031], [-9.129, -2.209, -10.974], [-4.277, -2.296, -10.988], [-4.778, -6.808, -10.752], [-4.434, 0.055, -9.381], [-8.988, 0.129, -9.308], [-9.018, -4.467, -9.245], [-9.075, 4.282, -9.241], [-4.422, -4.485, -9.223], [-11.29, -4.509, -7.81], [-11.202, -0.004, -7.754], [-6.742, -4.478, -7.798], [-6.709, 0.01, -7.872], [-2.299, -0.015, -7.752], [-6.75, 2.25, -6.324], [-11.251, -2.25, -6.324], [-6.75, -6.751, -6.324], [-6.75, -2.25, -6.324], [-2.25, -2.25, -6.324], [-4.5, 2.25, -4.631], [-9.0, -2.25, -4.631], [-4.5, -6.751, -4.631], [-4.5, -2.25, -4.631], [-9.0, 2.25, -4.631], [-9.0, -4.501, -2.94], [-9.0, 0.0, -2.94], [-4.5, -4.501, -2.94], [-4.5, 0.0, -2.94], [0.0, 0.0, -2.94], [-11.251, -4.501, -1.47], [-11.251, 0.0, -1.47], [-6.75, -4.501, -1.47], [-6.75, 0.0, -1.47], [-2.25, 0.0, -1.47], [-6.75, 2.25, 0.0], [-11.251, -2.25, 0.0], [-6.75, -6.751, 0.0], [-6.75, -2.25, 0.0], [-2.25, -2.25, 0.0], [-4.5, 2.25, 1.693], [-9.0, -2.25, 1.693], [-4.5, -6.751, 1.693], [-4.5, -2.25, 1.693], [-9.0, 2.25, 1.693], [-9.0, -4.501, 3.384], [-9.0, 0.0, 3.384], [-4.5, -4.501, 3.384], [-4.5, 0.0, 3.384], [0.0, 0.0, 3.384], [-11.251, -4.501, 4.854], [-11.251, 0.0, 4.854], [-6.75, -4.501, 4.854], [-6.75, 0.0, 4.854], [-2.25, 0.0, 4.854], [-6.75, 2.25, 6.324], [-11.251, -2.25, 6.324], [-6.75, -6.751, 6.324], [-6.75, -2.25, 6.324], [-2.25, -2.25, 6.324], [-4.501, 2.129, 8.02], [-8.966, -2.062, 8.114], [-4.543, -6.924, 8.047], [-4.502, -2.109, 8.037], [-9.005, 2.286, 8.084], [-9.646, -4.49, 9.172], [-4.057, -4.507, 9.269], [-9.046, 0.185, 9.903], [-0.408, -0.072, 9.903], [-4.908, 0.074, 10.073], [-11.439, -4.48, 11.052], [-11.319, -0.241, 11.223], [-2.048, -0.803, 11.865], [-5.451, -6.168, 12.259], [-7.687, 0.801, 12.465], [-6.453, -2.597, 12.542], [-4.841, -0.324, 12.961], [-4.004, -3.739, 13.239], [-11.657, -2.522, 12.977], [-10.936, -5.882, 13.344], [-8.443, -1.398, 14.125], [-6.207, -8.277, 14.135], [-9.821, 1.915, 13.868], [-7.422, -4.804, 13.986], [-8.722, -7.176, 14.453], [-9.833, -3.708, 14.545], [-10.945, -0.428, 14.588], [-3.2, -1.558, 14.652], [-4.414, -5.925, 14.914], [-12.389, -4.374, 14.96], [-6.611, 0.789, 14.935], [-5.695, -2.176, 15.002], [-4.869, -7.752, 16.514], [-8.056, 2.459, 16.022], [-5.838, -4.318, 16.168], [-7.131, -0.97, 16.526], [-9.297, 0.36, 16.353], [-8.078, -3.343, 16.37], [-1.31, -1.13, 16.34], [-7.057, -6.42, 16.335], [-11.155, -2.332, 16.487], [-9.934, -5.691, 16.412], [-3.228, -3.477, 16.451], [-4.409, -0.05, 16.476], [-4.602, -5.643, 17.792], [-12.381, -4.803, 17.816], [-5.648, -2.517, 17.82], [-6.852, 1.165, 17.784], [-10.956, -0.372, 18.352], [-9.818, -3.793, 18.336], [-3.079, -1.549, 18.328], [-8.701, -7.115, 18.336], [-6.234, -8.219, 18.735], [-9.531, 1.958, 18.71], [-7.296, -4.798, 18.755], [-8.488, -1.442, 18.744], [-11.784, -2.555, 19.81], [-10.729, -5.951, 19.786], [-3.986, -3.697, 19.81], [-5.036, -0.299, 19.802], [-5.319, -6.054, 20.187], [-13.205, -4.876, 20.19], [-6.463, -2.614, 20.2], [-7.564, 0.712, 20.184], [-7.872, -7.042, 20.698], [-2.344, -1.174, 20.727], [-9.101, -3.35, 20.717], [-10.157, -0.24, 20.734], [-3.587, 0.173, 22.42], [-2.721, -3.291, 22.112], [-9.368, -5.474, 21.996], [-10.345, -2.054, 22.428], [-3.585, -5.64, 22.193], [-11.56, -4.155, 22.161], [-4.813, -1.931, 22.159], [-5.821, 1.159, 22.148], [-5.476, -7.96, 22.104], [-8.935, 2.151, 22.033], [-6.627, -4.582, 22.053], [-7.716, -1.181, 22.124]]}, "structure_relaxed_in_r2scan": {"lattice_angstrom": [[-9.0, 4.501, 0.0], [-4.5, -9.002, 0.0], [-2.795, 5.301, 41.227]], "species": ["Ru", "Ru", "Ru", "Ru", "Si", "Si", "Si", "Si", "Zr", "Zr", "Zr", "Zr", "Zr", "Zr", "Zr", "Zr", "Se", "Se", "Si", "Se", "Se", "Se", "Te", "Cd", "Cd", "Cd", "Cd", "Cd", "Te", "Te", "Te", "Te", "Te", "Cd", "Cd", "Cd", "Cd", "Cd", "Se", "Se", "Se", "Se", "Se", "Cd", "Cd", "Cd", "Cd", "Cd", "Te", "Te", "Te", "Te", "Te", "Cd", "Cd", "Cd", "Cd", "Cd", "Se", "Se", "Se", "Se", "Se", "Cd", "Cd", "Cd", "Cd", "Cd", "Te", "Te", "Te", "Te", "Te", "Cd", "Cd", "Cd", "Cd", "Cd", "Se", "Se", "Se", "Se", "Se", "Cd", "Cd", "Cd", "Cd", "Cd", "Te", "Te", "Te", "Te", "Te", "Cd", "Cd", "Cd", "Cd", "Cd", "Se", "Se", "Se", "Te", "Se", "Se", "Zr", "Zr", "Zr", "Zr", "Zr", "Zr", "Zr", "Zr", "Si", "Si", "Si", "Si", "Ru", "Ru", "Ru", "Ru", "Si", "Si", "Si", "Si", "Ru", "Ru", "Ru", "Ru", "Zr", "Zr", "Zr", "Zr", "Ru", "Ru", "Ru", "Ru", "Si", "Si", "Si", "Si", "Zr", "Zr", "Zr", "Zr", "Zr", "Zr", "Zr", "Zr", "Si", "Si", "Si", "Si", "Ru", "Ru", "Ru", "Ru", "Si", "Si", "Si", "Si", "Ru", "Ru", "Ru", "Ru", "Zr", "Zr", "Zr", "Zr"], "cartesian_positions_angstrom": [[-1.565, 0.051, -17.696], [-9.574, 1.555, -17.726], [-7.337, -5.184, -17.646], [-8.333, -2.26, -17.643], [-7.055, 2.17, -17.255], [-5.905, -1.256, -17.272], [-12.636, -3.472, -17.281], [-4.812, -4.511, -17.277], [-3.441, -2.245, -16.698], [-4.7, 1.019, -16.494], [-11.447, -1.128, -16.492], [-10.243, -4.55, -16.528], [-8.149, -0.042, -15.988], [-5.742, -6.776, -16.012], [-8.965, 3.384, -15.65], [-6.588, -3.3, -15.566], [-8.109, -5.687, -15.228], [-2.466, -0.081, -15.246], [-10.416, 1.127, -15.33], [-9.239, -2.38, -15.222], [-3.979, -5.931, -14.181], [-11.464, -4.939, -14.01], [-6.192, 0.011, -13.909], [-3.933, -3.042, -13.832], [-6.566, -5.316, -12.494], [-6.731, -2.536, -12.422], [-11.542, -2.802, -12.336], [-6.838, 2.139, -12.101], [-9.366, 2.236, -11.058], [-8.804, -6.654, -11.002], [-9.147, -2.196, -10.967], [-4.268, -2.273, -10.964], [-4.76, -6.809, -10.715], [-4.44, 0.045, -9.341], [-9.002, 0.127, -9.288], [-9.019, -4.462, -9.243], [-9.065, 4.283, -9.202], [-4.43, -4.461, -9.204], [-11.282, -4.503, -7.782], [-11.206, 0.001, -7.731], [-6.751, -4.474, -7.768], [-6.717, 0.005, -7.846], [-2.292, -0.012, -7.727], [-6.75, 2.25, -6.324], [-11.251, -2.25, -6.324], [-6.75, -6.751, -6.324], [-6.75, -2.25, -6.324], [-2.25, -2.25, -6.324], [-4.5, 2.25, -4.631], [-9.0, -2.25, -4.631], [-4.5, -6.751, -4.631], [-4.5, -2.25, -4.631], [-9.0, 2.25, -4.631], [-9.0, -4.501, -2.94], [-9.0, 0.0, -2.94], [-4.5, -4.501, -2.94], [-4.5, 0.0, -2.94], [0.0, 0.0, -2.94], [-11.251, -4.501, -1.47], [-11.251, 0.0, -1.47], [-6.75, -4.501, -1.47], [-6.75, 0.0, -1.47], [-2.25, 0.0, -1.47], [-6.75, 2.25, 0.0], [-11.251, -2.25, 0.0], [-6.75, -6.751, 0.0], [-6.75, -2.25, 0.0], [-2.25, -2.25, 0.0], [-4.5, 2.25, 1.693], [-9.0, -2.25, 1.693], [-4.5, -6.751, 1.693], [-4.5, -2.25, 1.693], [-9.0, 2.25, 1.693], [-9.0, -4.501, 3.384], [-9.0, 0.0, 3.384], [-4.5, -4.501, 3.384], [-4.5, 0.0, 3.384], [0.0, 0.0, 3.384], [-11.251, -4.501, 4.854], [-11.251, 0.0, 4.854], [-6.75, -4.501, 4.854], [-6.75, 0.0, 4.854], [-2.25, 0.0, 4.854], [-6.75, 2.25, 6.324], [-11.251, -2.25, 6.324], [-6.75, -6.751, 6.324], [-6.75, -2.25, 6.324], [-2.25, -2.25, 6.324], [-4.49, 2.137, 8.018], [-8.969, -2.044, 8.11], [-4.528, -6.898, 8.05], [-4.505, -2.093, 8.017], [-9.0, 2.299, 8.068], [-9.614, -4.479, 9.191], [-4.012, -4.472, 9.297], [-9.095, 0.208, 9.915], [-0.401, -0.045, 9.927], [-4.874, 0.059, 10.07], [-11.412, -4.508, 11.065], [-11.338, -0.129, 11.314], [-2.07, -0.799, 11.836], [-5.457, -6.21, 12.26], [-7.664, 0.785, 12.443], [-6.441, -2.578, 12.527], [-4.867, -0.318, 12.959], [-4.123, -3.788, 13.392], [-11.696, -2.57, 13.002], [-11.006, -5.927, 13.4], [-8.439, -1.405, 14.089], [-6.223, -8.294, 14.132], [-9.876, 1.855, 13.788], [-7.478, -4.798, 13.951], [-8.73, -7.172, 14.467], [-9.825, -3.702, 14.564], [-10.915, -0.45, 14.6], [-3.191, -1.556, 14.634], [-4.376, -5.958, 14.919], [-12.38, -4.358, 14.946], [-6.639, 0.795, 14.95], [-5.693, -2.158, 15.006], [-4.898, -7.755, 16.51], [-8.074, 2.457, 16.01], [-5.805, -4.32, 16.11], [-7.185, -1.009, 16.508], [-9.298, 0.35, 16.389], [-8.079, -3.389, 16.408], [-1.312, -1.14, 16.352], [-7.075, -6.395, 16.359], [-11.115, -2.337, 16.504], [-9.94, -5.684, 16.418], [-3.191, -3.47, 16.448], [-4.413, -0.041, 16.46], [-4.603, -5.654, 17.784], [-12.388, -4.773, 17.801], [-5.655, -2.515, 17.811], [-6.837, 1.124, 17.763], [-10.942, -0.363, 18.368], [-9.798, -3.795, 18.35], [-3.068, -1.547, 18.328], [-8.683, -7.114, 18.332], [-6.235, -8.219, 18.759], [-9.502, 1.974, 18.677], [-7.267, -4.794, 18.723], [-8.485, -1.446, 18.78], [-11.755, -2.552, 19.848], [-10.707, -5.948, 19.791], [-3.983, -3.698, 19.818], [-5.016, -0.288, 19.831], [-5.301, -6.051, 20.196], [-13.184, -4.876, 20.192], [-6.441, -2.621, 20.209], [-7.553, 0.73, 20.183], [-7.908, -6.955, 20.712], [-2.288, -1.284, 20.752], [-9.048, -3.468, 20.746], [-10.201, -0.096, 20.77], [-3.56, 0.175, 22.425], [-2.83, -3.318, 22.208], [-9.478, -5.524, 22.12], [-10.316, -2.035, 22.406], [-3.576, -5.674, 22.182], [-11.552, -4.133, 22.129], [-4.834, -1.886, 22.145], [-5.805, 1.13, 22.122], [-5.452, -7.964, 22.101], [-8.913, 2.16, 22.069], [-6.617, -4.591, 22.078], [-7.703, -1.165, 22.1]]}}], "notes_on_the_results": {"notes": ["in cell 1 the two interfaces together are rich in the semiconductor's anions, as the search could choose among a face's endings and add atoms; a real contact with fewer to draw on could have another barrier", "at electron barriers under 0.14 eV the Fermi level is inside r²SCAN's own conduction band, whose electrons may hold the barrier up", "the search could add or remove atoms at the chemical potentials given, as if from a reservoir, and the interface energy includes what that gained; had the two crystals been their only source, with pure elements left over or the alloy's proportions shifted, the same cells would give 1.97 J/m², or less if those elements reacted in turn", "along (001) this ordered alloy is a stack of pure planes, and the search tried only three of each face's four endings, so which parent compound's layer meets the contact, and a surplus of up to a plane, may come from that limit or from only a slight preference"]}, "run_times": ["structure search with the learned potential PET-MAD (168 atoms): 758 s on 16 vCPUs (Intel Xeon).", "r²SCAN relaxation in our DFT code (168 atoms): 1,264 s on 16 vCPUs (Intel Xeon).", "r²SCAN single point in our DFT code (168 atoms): 692 s on 60 vCPUs (AMD EPYC)."]}